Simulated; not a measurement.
{"formula": "BaHfGeO5", "space_group": "C2/c", "property": "band gap under pressure", "method": {"name": "r²SCAN, from cells of slightly less and more volume with the shape and atoms relaxed, at 0 K", "program": "dft", "known_error": "In our tests of r²SCAN on nine mostly stiff crystals without moments, the gap's dE/d ln V was on average 1.0 eV from the measured one and its dE/dP 7 meV per GPa, though a soft crystal's error per GPa can be many times that."}, "notes": ["The slopes leave out spin–orbit coupling, which can change them.", "The remaining notes are on the crystal's structure and ground state.", "The gap in r²SCAN is typically 20 to 30% too narrow, by our tests."], "caution": "Some of these results are doubtful; see the notes after them.", "values": {"gap_slope_with_pressure_meV_per_GPa": 35.6, "gap_slope_with_log_volume_eV": -4.01, "least_direct_gap_slope_with_log_volume_eV": -3.36, "hydrostatic_bulk_modulus_GPa": 113}, "structure": {"cell": {"a": 7.142, "b": 9.547, "c": 7.619, "beta": 113.71}, "sites": [["Ba", "4e", 0, 0.3315, 0.25], ["Hf", "4a", 0, 0, 0], ["Ge", "4e", 0, 0.6875, 0.25], ["O", "4e", 0, 0.0649, 0.25], ["O", "8f", 0.0906, 0.206, 0.6108], ["O", "8f", 0.192, 0.425, 0.9054]], "relaxed_in": "r²SCAN", "starting_structure": "a calculated one from the Alexandria database"}, "ground_state": {"method": "r²SCAN", "program": "dft", "energy_above_hull_meV_per_atom": 9, "band_gap_eV": 4.23, "band_gap_with_spin_orbit_eV": 4.22, "magnetic_order": "none"}, "notes_on_the_results": {"notes": ["With 2% less and more volume (steps of 0.02 in ln V), and the shape and atoms relaxed, the pressure changes by +2.32 and −2.18 GPa, which is a bulk modulus of 113 GPa. Each 1% of volume changes a by 0.53%, b by 0.21% and c by 0.41%, and the angles too.", "The r²SCAN gap changes by +78 meV when squeezed and by −83 meV when stretched, so dE/d ln V is −4.01 eV and dE/dP is 35.6 meV per GPa.", "The least direct gap changes by +66 meV when squeezed and by −69 meV when stretched, so its dE/d ln V is −3.36 eV and its dE/dP is 29.8 meV per GPa.", "In this method a strain lowers the structure's energy, so it is mechanically unstable, and these results are for it with its symmetry kept."]}, "run_times": {"this_property": ["r²SCAN relaxation in a fixed cell, 7 runs (16 atoms, 180 k-points): from 14 s (2 steps) to 43 s (5 steps) on 16 vCPUs, summing to 2.9 min.", "r²SCAN single point with band energies, 3 runs (16 atoms, 45 k-points): from 8 s (bands at 57 k-points) to 11 s (bands at 56 k-points) on 16 vCPUs (AMD EPYC), summing to 29 s.", "Together these used 54 vCPU-minutes."]}}